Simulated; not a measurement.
{"formula": "Nb2AlC", "space_group": "P6_3/mmc", "property": "the optical frequencies, with the atoms that move in each", "method": {"name": "lattice dynamics at Γ, starting from the crystal as relaxed in BEEF-vdW", "program": "VASP 6.6.1", "run_in": "BEEF-vdW", "as_run": ["VASP calculated the vibrations at Γ from displacements in BEEF-vdW, for the relaxed crystal."], "in_general": "The harmonic frequencies at the zone centre of the primitive cell are calculated in the ground state's own method and magnetic order, for a metal or an insulator. They leave out the longitudinal shift, anharmonicity and the rest of the zone, so they can't show that a crystal is stable. Against 15 or more crystals' measurements, r²SCAN's and HSE06's highest frequency was typically 2 or 3% off, more if soft. Our DFT code gives the force constants, or VASP the forces on displaced atoms, from which our own scripts take them. The scripts impose the crystal's symmetry and the acoustic sum rule, and find the modes."}, "notes": ["VASP calculated the vibrations at Γ from displacements in BEEF-vdW, for the relaxed crystal."], "structure": {"cell": {"a": 3.115, "c": 13.951}, "sites": [["Nb", "4f", "1/3", "2/3", 0.5894], ["Al", "2c", "1/3", "2/3", 0.25], ["C", "2a", 0, 0, 0]], "relaxed_in": "BEEF-vdW", "starting_structure": "a calculated one from the Materials Project"}, "values": {"lowest_optical_vibration_at_Γ_in_cm⁻¹": 83, "highest_vibration_at_Γ_without_the_longitudinal_shift_in_cm⁻¹": 627}, "notes_on_the_results": {"notes": ["Optical vibrations at Γ in cm⁻¹, each with the element that has the largest share of its kinetic energy: 83 (×2, 94% Nb), 124 (94% Nb), 143 (×2, 53% Nb), 175 (×2, 100% Nb), 183 (×2, 88% Al), 194 (×2, 53% Al), 213 (79% Nb), 248 (100% Nb), 341 (79% Al), 349 (88% Al), 608 (94% C), 610 (94% C), 627 (×2, 94% C), 627 (×2, 94% C).", "Each element's frequency in cm⁻¹, if one of its atoms moved in every primitive cell, all in step, with the other atoms held, as a root mean square over sites and directions: Nb 187, Al 234 and C 604. That leaves out the forces between an atom and its own copies, the nearest 3.1 Å away, so an atom that moved alone could be far faster. The root mean square of all the frequencies at Γ, with the three acoustic ones as zero, is 350 cm⁻¹."]}, "run_times": {"this_calculation": ["VASP, BEEF-vdW forces in one displaced cell for Γ phonons, 5 runs (8 atoms, 1,024 k-points): 3.9 to 9.6 min each on 16 vCPUs, summing to 32 min."]}}